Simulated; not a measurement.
{"formula": "AgCrZrS4", "space_group": "P2/m", "property": "effective masses", "method": {"name": "r²SCAN without spin–orbit coupling or phonons, as the bare bands' conductivity masses, averaged over each edge's carriers at 300 K", "program": "The DFT code and BoltzTraP2 26.3.1", "known_error": "We have no test on magnets, whose masses depend strongly on the functional."}, "notes": ["A carrier's mass is the harmonic mean over directions.", "The distance to the next band is the least at one k-point, among the states within 0.1 eV of the edge.", "The moments are held in their order, which a real crystal may have lost at 300 K. Another order, even of nearly the same energy, can halve or double a heavy mass.", "The remaining notes are on the crystal's structure and ground state.", "r²SCAN can choose the wrong magnetic order, or give one to a crystal that really has none."], "caution": "The crystal's structure or ground state is in some doubt; see the notes after the results.", "structure": {"cell": {"a": 6.176, "b": 3.613, "c": 6.457, "beta": 91.18}, "sites": [["Ag", "1a", 0, 0, 0], ["Cr", "1c", 0, 0, 0.5], ["Zr", "1h", 0.5, 0.5, 0.5], ["S", "2m", 0.319, 0, 0.2775], ["S", "2n", 0.1568, 0.5, 0.7141]], "relaxed_in": "r²SCAN", "starting_structure": "a calculated one from the Materials Project"}, "values": {"electron_mass_mₑ": 0.61, "electron_masses_by_direction_mₑ": {"along b": 0.28, "at 2° from [101]": 0.74, "at 5° from [10−1]": 23}, "electron_density_of_states_mass_mₑ": 1.4, "effective_density_of_conduction_states_at_300_K_per_cm3": 4e+19, "distance_to_the_next_conduction_band_of_its_spin_eV": 0.07, "hole_mass_mₑ": 0.51, "hole_masses_by_direction_mₑ": {"at 9° from [101]": 0.25, "at 7° from [10−1]": 0.77, "along b": 1.7}, "hole_density_of_states_mass_mₑ": 0.87, "effective_density_of_valence_states_at_300_K_per_cm3": 2e+19, "distance_to_the_next_valence_band_of_its_spin_eV": 0.0}, "ground_state": {"method": "r²SCAN", "program": "dft", "energy_above_hull_meV_per_atom": 28, "magnetic_order": "antiferromagnetic"}, "notes_on_the_results": {"notes": ["The magnetic cell is twice as large as the crystal's primitive cell. That folds the bands, so the next band can be the same one, brought from another wavevector.", "The remaining notes are on the crystal's structure and ground state.", "Another structure of this formula, one from the Materials Project in space group Imma, lies 23 meV per atom below the crystal.", "Without a U, the gap in r²SCAN of a compound with moments on an open d shell can be several times too narrow."]}, "run_times": {"this_property": ["r²SCAN single point with band energies, 6 runs (14 atoms, 120 k-points, spin-polarised): from 24 s (bands at 64 k-points) to 49 s (bands at 119 k-points) on 16 vCPUs, summing to 3.8 min.", "BoltzTraP2, band interpolation and Boltzmann transport (14 atoms, 10 bands, 699 irreducible k-points): 28 s on 4 vCPUs (AMD EPYC).", "Together these used 62 vCPU-minutes."]}}